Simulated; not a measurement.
{"formula": "Y2PtCu3Al4", "space_group": "P-4m2", "property": "Bader charges", "method": {"name": "r²SCAN, with Bader's analysis of the density", "program": "our DFT code", "known_error": "In our tests on over 100 crystals, our DFT code's and VASP's mean charges of an element differed by 0.01 e in the median, and by about 0.3 e at most, in perchlorates, where our DFT code's match a calculation with all the electrons."}, "notes": ["Sites are numbered by element in the order of the structure's list, and are given only where an element's atoms differ by 0.05 e or more.", "A Bader charge is not an oxidation state: in a salt it's usually smaller, and in an alloy it also counts how the atoms share the space.", "Our own script averages the atoms' charges, and gives any maximum of the density on a bond between two like atoms of a non-metal or metalloid to those atoms.", "Electrons between the atoms, as in an electride, count as an atom's unless the density has a maximum there.", "The values leave out spin–orbit coupling."], "values": {"mean_charges_e": {"Y": 1.72, "Pt": -2.7, "Cu": -1.95, "Al": 1.28}, "charges_of_unlike_sites_e": {"Cu1": -0.94, "Cu2": -2.46, "Al1": 1.15, "Al2": 1.12, "Al3": 1.43}, "mean_basin_volumes_Å3": {"Y": 15.9, "Pt": 29.9, "Cu": 23.6, "Al": 10.3}}, "structure": {"cell": {"a": 4.129, "c": 10.178}, "sites": [["Y", "2g", 0, 0.5, 0.2512], ["Pt", "1a", 0, 0, 0], ["Cu", "1b", 0.5, 0.5, 0], ["Cu", "2g", 0, 0.5, 0.6328], ["Al", "1c", 0.5, 0.5, 0.5], ["Al", "1d", 0, 0, 0.5], ["Al", "2g", 0, 0.5, 0.8679]], "relaxed_in": "r²SCAN", "starting_structure": "a calculated one from the Alexandria database"}, "ground_state": {"method": "r²SCAN", "program": "our DFT code", "energy_above_hull_meV_per_atom": 66, "magnetic_order": "none"}, "run_times": {"this_property": ["Our DFT code, r²SCAN single point with Bader charges (10 atoms, 486 k-points): 52 s on 4 vCPUs (Intel Xeon)."]}}